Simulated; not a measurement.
{"formula": "FrRa2Ni2F9", "space_group": "R3m", "property": "magnetic ground state among collinear orders", "method": {"name": "r²SCAN+U (U = 2.4 eV on Ni)", "program": "dft", "known_error": "On oxides and halides with a U in our tests, it told rightly whether a magnet has a net moment or is an antiferromagnet in 158 of 184, missed measured ordered moments by 0.3 μB on average, and gave an order to 10 of 11 that really have none."}, "notes": ["The moments are spins alone, and a site's is that within a sphere whose radius is about 0.4 of its atom's shortest bond.", "A label such as Ni1 counts that element's sites, in the structure's order.", "The values with spin–orbit coupling rest on a further run, with no atom moved and the spins started along c. All the others leave it out.", "Nearly all the compounds of Fr and Ra from which the hull is built are copies of like elements' compounds, so a missing competing phase is likelier than usual.", "In our tests on five chlorides and bromides, the gap in r²SCAN with a U was up to 1.5 eV too narrow. We have tested no fluoride, whose gap may be several eV too narrow.", "With spin–orbit coupling a gap in r²SCAN+U is usually too narrow, so it needn't be nearer the real one than the gap without."], "caution": "Some of these results are doubtful; see the notes after them.", "structure": {"cell": {"a": 5.947, "c": 21.833}, "sites": [["Fr", "3a", 0, 0, 0], ["Ra", "3a", 0, 0, 0.2146], ["Ra", "3a", 0, 0, 0.4208], ["Ni", "3a", 0, 0, 0.6034], ["Ni", "3a", 0, 0, 0.8267], ["F", "9b", 0.16, 0.84, 0.5436], ["F", "9b", 0.1675, 0.8325, 0.3155], ["F", "9b", 0.1631, 0.8369, 0.7803]], "relaxed_in": "r²SCAN+U (U = 2.4 eV on Ni)", "starting_structure": "a guess, made by putting other elements into another crystal's structure, with its cell estimated from like compounds, by learned potentials and a fit to DFT's volumes"}, "values": {"magnetic_order": "ferrimagnetic", "kind_of_order_is_decided_in_this_method": true, "net_moment_μB_per_formula_unit": 0.0, "site_moments_μB": {"Ni1": 1.73, "Ni2": -1.72, "F2": 0.03, "F3": -0.04}, "with_spin_orbit": {"sizes_of_spin_moments_μB": {"Ni": 1.73}}, "without_it_on_the_same_k_points": {"sizes_of_spin_moments_μB": {"Ni": 1.73}}, "list_of_orders": [{"order": "the ground state's order (spins opposed in all of the Ni1–Ni2 pairs at 4.19 Å and all at 4.87 Å)", "energy_meV_per_magnetic_atom": -22}, {"order": "spins opposed in all of the Ni1–Ni2 pairs at 4.19 Å and none at 4.87 Å", "energy_meV_per_magnetic_atom": -22}, {"order": "spins opposed in 2/3 of the Ni1–Ni2 pairs at 4.19 Å and none at 4.87 Å", "energy_meV_per_magnetic_atom": -15.3}, {"order": "spins opposed in 2/3 of the Ni1–Ni2 pairs at 4.19 Å and all at 4.87 Å", "energy_meV_per_magnetic_atom": -15.3}, {"order": "parallel spins", "energy_meV_per_magnetic_atom": 0}]}, "ground_state": {"method": "r²SCAN+U", "program": "dft", "energy_above_hull_meV_per_atom": 16}, "notes_on_the_results": {"notes": ["By their coarse meshes of k-points, the list's energies can be several meV off.", "Its opposed Ni moments are equal, as in an antiferromagnet, and it counts as ferrimagnetic only because no symmetry relates their sites. Spins are opposed in all of the Ni1–Ni2 pairs at 4.19 Å and in all at 4.87 Å. The pairs that F bridges at over 140° are Ni–F–Ni at 4.19 Å (173°), all opposed.", "This is the lowest state found from nine collinear starts. The list's distances and energies, per Ni, are from rougher runs with fewer k-points, on the structure relaxed from parallel spins. With the full k-points, and relaxed only where that promised a gain, this state lies 22 meV per Ni below parallel spins. Relaxing this order promised next to no gain, so its structure is the one to which the parallel start relaxed. The list leaves out further states, from −7.8 up."]}}